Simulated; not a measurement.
{"formula": "C14H18O3", "space_group": "P2_1", "property": "electric field gradients and quadrupole couplings", "method": {"name": "r²SCAN+rVV10", "program": "dft", "known_error": "In our tests on 74 crystals, 83 quadrupole couplings of various elements lay typically 10% from the measured ones, and within 25% four times in five, though small ones can be far off."}, "notes": ["The gradients are for atoms at rest. Vzz is the tensor's principal value of largest size. A coupling is the size of eQVzz/h, for the isotope's tabulated quadrupole moment Q (Stone, IAEA, INDC(NDS)-0833, 2021). A site's number counts its element's sites in the structure's order.", "Our tests had no ²H. Where water or a CH₃, NH₃ or NH₄ group turns, a measured coupling is an average, and can be far smaller.", "The remaining notes are on the crystal's structure and ground state.", "In a crystal of molecules, the gap in r²SCAN+rVV10 was typically 35 to 45% narrower than by G₀W₀ in our tests."], "caution": "Some of these results are doubtful; see the notes after them.", "structure": {"cell": {"a": 8.854, "b": 6.699, "c": 10.014, "beta": 103.36}, "sites": [["C", "2a", 0.0211, 0, 0.2804], ["C", "2a", 0.0216, 0.0053, 0.4206], ["C", "2a", 0.1172, 0.5114, 0.5348], ["C", "2a", 0.1219, 0.4982, 0.8131], ["C", "2a", 0.1687, 0.0051, 0.6521], ["C", "2a", 0.1685, 0.9897, 0.231], ["C", "2a", 0.1716, 0.1413, 0.1148], ["C", "2a", 0.1999, 0.7809, 0.183], ["C", "2a", 0.258, 0.509, 0.6324], ["C", "2a", 0.2606, 0.5027, 0.7719], ["C", "2a", 0.3208, 0.1261, 0.0649], ["C", "2a", 0.3438, 0.7618, 0.1278], ["C", "2a", 0.3404, 0.9159, 0.0135], ["C", "2a", 0.4049, 0.5424, 0.4619], ["H", "2a", 0.0736, 0.113, 0.028], ["H", "2a", 0.1149, 0.1394, 0.6818], ["H", "2a", 0.1143, 0.5193, 0.4264], ["H", "2a", 0.1115, 0.8728, 0.6811], ["H", "2a", 0.1248, 0.4922, 0.9219], ["H", "2a", 0.1558, 0.2911, 0.1526], ["H", "2a", 0.268, 0.0245, 0.3157], ["H", "2a", 0.2429, 0.8819, 0.9272], ["H", "2a", 0.2915, 0.0018, 0.703], ["H", "2a", 0.3173, 0.2326, -0.0185], ["H", "2a", 0.3516, 0.6087, 0.0923], ["H", "2a", 0.3459, 0.4222, 0.3958], ["H", "2a", 0.3509, 0.6852, 0.4257], ["H", "2a", 0.3709, 0.5034, 0.846], ["H", "2a", 0.4199, 0.1655, 0.1486], ["H", "2a", 0.4447, 0.7918, 0.2123], ["H", "2a", 0.4456, 0.9022, 0.9747], ["H", "2a", 0.4725, 1.0453, 0.5399], ["O", "2a", 0.1143, 0.6398, 0.1863], ["O", "2a", 0.1634, 0.0038, 0.5086], ["O", "2a", 0.4001, 0.5117, 0.6012]], "relaxed_in": "r²SCAN+rVV10", "starting_structure": "a measured one from the Crystallography Open Database"}, "values": {"sites": {"C1": {"Vzz_1e21_V_per_m2": 1.22, "asymmetry": 0.8}, "C2": {"Vzz_1e21_V_per_m2": -3.39, "asymmetry": 0.13}, "C3": {"Vzz_1e21_V_per_m2": 1.05, "asymmetry": 0.51}, "C4": {"Vzz_1e21_V_per_m2": 2.86, "asymmetry": 0.14}, "C5": {"Vzz_1e21_V_per_m2": 4.67, "asymmetry": 0.1}, "C6": {"Vzz_1e21_V_per_m2": -0.58, "asymmetry": 0.74}, "C7": {"Vzz_1e21_V_per_m2": 1.27, "asymmetry": 0.68}, "C8": {"Vzz_1e21_V_per_m2": 5.52, "asymmetry": 0.14}, "C9": {"Vzz_1e21_V_per_m2": -3.57, "asymmetry": 0.21}, "C10": {"Vzz_1e21_V_per_m2": 1.37, "asymmetry": 0.55}, "C11": {"Vzz_1e21_V_per_m2": -0.45, "asymmetry": 0.63}, "C12": {"Vzz_1e21_V_per_m2": -0.67, "asymmetry": 0.23}, "C13": {"Vzz_1e21_V_per_m2": 0.92, "asymmetry": 0.46}, "C14": {"Vzz_1e21_V_per_m2": 4.34, "asymmetry": 0.09}, "H1": {"Vzz_1e21_V_per_m2": 2.67, "asymmetry": 0.03, "isotope": "2H", "quadrupole_coupling_size_MHz": 0.185, "highest_NQR_line_MHz": 0.14}, "H2": {"Vzz_1e21_V_per_m2": 2.66, "asymmetry": 0.08, "isotope": "2H", "quadrupole_coupling_size_MHz": 0.184, "highest_NQR_line_MHz": 0.142}, "H3": {"Vzz_1e21_V_per_m2": 2.87, "asymmetry": 0.12, "isotope": "2H", "quadrupole_coupling_size_MHz": 0.198, "highest_NQR_line_MHz": 0.155}, "H4": {"Vzz_1e21_V_per_m2": 2.67, "asymmetry": 0.09, "isotope": "2H", "quadrupole_coupling_size_MHz": 0.184, "highest_NQR_line_MHz": 0.142}, "H5": {"Vzz_1e21_V_per_m2": 2.84, "asymmetry": 0.07, "isotope": "2H", "quadrupole_coupling_size_MHz": 0.196, "highest_NQR_line_MHz": 0.151}, "H6": {"Vzz_1e21_V_per_m2": 2.64, "asymmetry": 0.03, "isotope": "2H", "quadrupole_coupling_size_MHz": 0.182, "highest_NQR_line_MHz": 0.138}, "H7": {"Vzz_1e21_V_per_m2": 2.65, "asymmetry": 0.02, "isotope": "2H", "quadrupole_coupling_size_MHz": 0.183, "highest_NQR_line_MHz": 0.138}, "H8": {"Vzz_1e21_V_per_m2": 2.69, "asymmetry": 0.02, "isotope": "2H", "quadrupole_coupling_size_MHz": 0.186, "highest_NQR_line_MHz": 0.141}, "H9": {"Vzz_1e21_V_per_m2": 2.8, "asymmetry": 0.1, "isotope": "2H", "quadrupole_coupling_size_MHz": 0.194, "highest_NQR_line_MHz": 0.15}, "H10": {"Vzz_1e21_V_per_m2": 2.76, "asymmetry": 0.01, "isotope": "2H", "quadrupole_coupling_size_MHz": 0.19, "highest_NQR_line_MHz": 0.144}, "H11": {"Vzz_1e21_V_per_m2": 2.77, "asymmetry": 0.01, "isotope": "2H", "quadrupole_coupling_size_MHz": 0.191, "highest_NQR_line_MHz": 0.144}, "H12": {"Vzz_1e21_V_per_m2": 2.67, "asymmetry": 0.08, "isotope": "2H", "quadrupole_coupling_size_MHz": 0.185, "highest_NQR_line_MHz": 0.142}, "H13": {"Vzz_1e21_V_per_m2": 2.71, "asymmetry": 0.09, "isotope": "2H", "quadrupole_coupling_size_MHz": 0.187, "highest_NQR_line_MHz": 0.144}, "H14": {"Vzz_1e21_V_per_m2": 2.98, "asymmetry": 0.09, "isotope": "2H", "quadrupole_coupling_size_MHz": 0.206, "highest_NQR_line_MHz": 0.159}, "H15": {"Vzz_1e21_V_per_m2": 2.69, "asymmetry": 0.02, "isotope": "2H", "quadrupole_coupling_size_MHz": 0.186, "highest_NQR_line_MHz": 0.14}, "H16": {"Vzz_1e21_V_per_m2": 2.64, "asymmetry": 0.01, "isotope": "2H", "quadrupole_coupling_size_MHz": 0.183, "highest_NQR_line_MHz": 0.137}, "H17": {"Vzz_1e21_V_per_m2": 2.77, "asymmetry": 0.02, "isotope": "2H", "quadrupole_coupling_size_MHz": 0.191, "highest_NQR_line_MHz": 0.144}, "H18": {"Vzz_1e21_V_per_m2": 2.73, "asymmetry": 0.1, "isotope": "2H", "quadrupole_coupling_size_MHz": 0.189, "highest_NQR_line_MHz": 0.146}, "O1": {"Vzz_1e21_V_per_m2": -18.4, "asymmetry": 0.34, "Vzz_axis": "at 89° to its shortest bond (to C)", "isotope": "17O", "quadrupole_coupling_size_MHz": 11.4, "highest_NQR_line_MHz": 3.34}, "O2": {"Vzz_1e21_V_per_m2": 17.3, "asymmetry": 0.69, "Vzz_axis": "at 30° to its shortest bond (to C)", "isotope": "17O", "quadrupole_coupling_size_MHz": 10.7, "highest_NQR_line_MHz": 2.98}, "O3": {"Vzz_1e21_V_per_m2": 17.5, "asymmetry": 0.74, "Vzz_axis": "at 31° to its shortest bond (to C)", "isotope": "17O", "quadrupole_coupling_size_MHz": 10.8, "highest_NQR_line_MHz": 2.99}}}, "ground_state": {"method": "r²SCAN+rVV10", "program": "dft", "energy_above_hull_meV_per_atom": 168, "magnetic_order": "none"}, "notes_on_the_results": {"notes": ["By Löwdin's projections, O1's p orbital along the axis of Vzz holds 1.85 electrons, and the two across it 1.44 each on average; O2's p orbital along the axis of Vzz holds 1.25 electrons, and the two across it 1.73 each on average; O3's p orbital along the axis of Vzz holds 1.25 electrons, and the two across it 1.73 each on average. These counts move charge from anions to cations, so they compare only between sites with like neighbours, and to about 0.03 electron. In our tests such counts followed large changes of a gradient, but not always those of about 10%.", "Where the asymmetry is near 1, Vzz's sign and axis say little."]}, "run_times": {"this_property": ["r²SCAN+rVV10 single point with electric field gradients (70 atoms, 72 k-points): 34 s on 16 vCPUs (Intel Xeon).", "r²SCAN+rVV10 single point (70 atoms, 72 k-points): 43 s on 16 vCPUs (Intel Xeon).", "Together these used 21 vCPU-minutes."]}}